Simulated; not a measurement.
{"formula": "C15H12CoN6O3", "space_group": "P-1", "property": "Bader charges", "method": {"name": "r²SCAN+rVV10, with Bader's analysis of the density", "program": "our DFT code", "known_error": "In our tests on over 100 crystals, our DFT code's and VASP's mean charges of an element differed by 0.01 e in the median, and by about 0.3 e at most, in perchlorates, where our DFT code's match a calculation with all the electrons."}, "notes": ["Sites are numbered by element in the order of the structure's list, and are given only where an element's atoms differ by 0.05 e or more.", "A Bader charge is not an oxidation state: in a salt it's usually smaller, and in an alloy it also counts how the atoms share the space.", "Our own script averages the atoms' charges, and gives any maximum of the density on a bond between two like atoms of a non-metal or metalloid to those atoms.", "The remaining notes are on the crystal's structure and ground state.", "Without a U, the gap in r²SCAN+rVV10 of a compound with moments on an open d shell can be several times too narrow.", "r²SCAN+rVV10 can choose the wrong magnetic order, or give one to a crystal that really has none."], "caution": "The crystal's structure or ground state is in some doubt; see the notes after the results.", "values": {"mean_charges_e": {"Co": 1.47, "C": 0.53, "O": -1.19, "N": -1.36, "H": 0.19}, "charges_of_unlike_sites_e": {"C1": 0.46, "C2": 0.93, "C3": 0.95, "C4": 0.47, "C5": 0.32, "C6": -0.02, "C7": 0.45, "C8": 0.93, "C9": -0.01, "C10": 0.93, "C11": -0.03, "C12": 0.31, "C13": 0.96, "C14": 0.94, "C15": 0.33, "H1": 0.06, "H2": 0.03, "H3": 0.06, "H4": 0.64, "H5": 0.02, "H6": 0.64, "H7": 0.05, "H8": 0.03, "H9": 0.64, "H10": 0.06, "H11": 0.04, "H12": 0.03}, "mean_basin_volumes_Å3": {"Co": 8.9, "C": 9.9, "O": 14.2, "N": 19.8, "H": 5.8}}, "structure": {"cell": {"a": 7.628, "b": 8.645, "c": 12.262, "alpha": 88.54, "beta": 82.25, "gamma": 87.67}, "sites": [["Co", "1a", 0, 0, 0], ["Co", "1g", 0, 0.5, 0.5], ["C", "2i", 0.032, 0.3635, 0.2635], ["C", "2i", 0.0842, 0.1523, 0.5755], ["C", "2i", 0.1271, 0.0175, 0.7423], ["C", "2i", 0.1628, 0.6967, 0.1024], ["C", "2i", 0.1549, 0.023, 0.6271], ["C", "2i", 0.2728, 0.9142, 0.5706], ["C", "2i", 0.3096, 0.2283, 0.9752], ["C", "2i", 0.3517, 0.9517, 0.2892], ["C", "2i", 0.3685, 0.8526, 0.4768], ["C", "2i", 0.3846, 0.4099, 0.3993], ["C", "2i", 0.3914, 0.7914, 0.5793], ["C", "2i", 0.4213, 0.8482, 0.3631], ["C", "2i", 0.4251, 0.6859, 0.7599], ["C", "2i", 0.4461, 0.2602, 0.6777], ["C", "2i", 0.4769, 0.6878, 0.646], ["O", "2i", 0.0668, 0.5445, 0.6529], ["O", "2i", 0.189, 0.8275, 0.0293], ["O", "2i", 0.1668, 0.1614, 0.0465], ["N", "2i", 0.0262, 0.2636, 0.5364], ["N", "2i", 0.1049, 0.0152, 0.8379], ["N", "2i", 0.266, 0.4877, 0.4386], ["N", "2i", 0.2962, 0.0375, 0.2267], ["N", "2i", 0.3334, 0.3492, 0.7088], ["N", "2i", 0.3758, 0.6875, 0.8536], ["H", "2i", 0.0762, 0.2567, 0.3022], ["H", "2i", 0.0678, 0.6193, 0.0754], ["H", "2i", 0.0509, 0.664, 0.7986], ["H", "2i", 0.155, 0.4749, 0.6826], ["H", "2i", 0.1484, 0.4233, 0.2242], ["H", "2i", 0.2129, 0.1195, 0.1133], ["H", "2i", 0.1129, 0.7384, 0.1842], ["H", "2i", 0.2891, 0.6332, 0.1053], ["H", "2i", 0.2598, 0.7884, 0.9615], ["H", "2i", 0.2546, 0.2859, 0.907], ["H", "2i", 0.3734, 0.312, 0.0204], ["H", "2i", 0.4075, 0.139, 0.9429]], "relaxed_in": "r²SCAN+rVV10", "starting_structure": "a measured one from the Crystallography Open Database"}, "ground_state": {"method": "r²SCAN+rVV10", "program": "our DFT code", "energy_above_hull_meV_per_atom": 384, "magnetic_order": "ferromagnetic", "kind_of_order_is_decided_in_this_method": false}, "notes_on_the_results": {"notes": ["The basins leave out 3% of the cell, where the density is under 0.001 electrons per bohr³.", "The remaining notes are on the crystal's structure and ground state.", "Its volume ends 6% smaller than in the measured structure from which it began. The calculation leaves out thermal and zero-point expansion.", "The magnetic order is undecided, since the lowest states are too close to rank with confidence. The spins lie 7.4 Å or more apart and hardly couple, so they would be paramagnetic at all but the lowest temperatures."]}, "run_times": {"this_property": ["Our DFT code, r²SCAN+rVV10 single point with Bader charges (74 atoms, 64 k-points, spin-polarised): 5.0 min on 16 vCPUs (AMD EPYC)."]}}